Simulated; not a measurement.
{"formula": "La5AgAl4", "space_group": "P4/mmm", "property": "optical response and colour of a metal", "method": {"name": "r²SCAN", "program": "dft", "known_error": "In our tests on 21 metals, its reflectance near 633 nm missed the measured one by 4 percentage points in the median, but by 19 to 28 in copper, TiN and AuAl₂, and in an earlier test by 38 in VN."}, "notes": ["The spectrum is that of independent particles, without local fields or spin–orbit coupling. The free electrons' damping isn't calculated, but taken as 0.1 eV. The transitions between bands are smeared by 0.1 eV, and their lifetimes, which would smooth peaks and dips, are left out.", "A reflectance is a flat surface's at normal incidence, and the colour is that of its mirror reflection in daylight. They and ε are means over polarisations. The film is free-standing and has that mean ε, and the sunlight is AM1.5G. The sphere is far smaller than the wavelength, and a value for a range is a mean over photon energy. The dip is the lowest clear local minimum from 390 to 750 nm, and its place is only rough.", "r²SCAN misplaces the f levels of La, so the transitions from or to them are unreliable.", "The lowest plasmon is taken as the first energy at which ε₁ rises through zero with an ε₂ under 2, or under 5 if that zero is sharp. The strongest peak of energy loss can lie far higher. Over 8 eV ε₁ often grazes zero, so the plasmon can be many eV wide, and another zero could have counted. Its energy hasn't been tested against measurement."], "values": {"unscreened_plasma_energy_of_free_electrons_eV": 2.6, "least_unscreened_plasma_energy_over_polarisations_eV": 2.0, "polarisation_of_plasmon_and_onset": "across c", "lowest_plasmon_eV": 11.74, "interband_onset_eV": null, "reflectance_percent": {"450 nm": 65, "550 nm": 56, "633 nm": 62, "650 nm": 62}, "permittivity_at_633_nm": {"ε1": -6.7, "ε2": 23}, "dip_in_reflectance": {"wavelength_nm": 550, "reflectance_percent": 56}, "interband_ε2": {"0.5 eV": 33, "0.75 eV": 35, "1 eV": 38, "1.25 eV": 44, "1.5 eV": 39, "2 eV": 21, "3 eV": 10, "5 eV": 4.2}, "plasmonic_quality_−ε1/ε2_at_633_nm": 0.29, "colour_CIELAB": {"L*": 81, "a*": 4, "b*": -6, "C*": 7}, "sunlight_absorbed_by_an_opaque_piece_percent": 38, "daylight_through_a_10_nm_film_percent": 21, "width_of_hyperbolic_range_eV": 0.0, "absorption_of_a_small_sphere_in_water_um2_per_um3": {"400 to 700 nm": 15, "700 to 1350 nm": 3.5}, "mean_interband_ε2_from_800_to_2500_nm": 39}, "structure": {"cell": {"a": 3.776, "c": 19.447}, "sites": [["La", "1a", 0, 0, 0], ["La", "2g", 0, 0, 0.198], ["La", "2g", 0, 0, 0.3963], ["Ag", "1d", 0.5, 0.5, 0.5], ["Al", "2h", 0.5, 0.5, 0.0986], ["Al", "2h", 0.5, 0.5, 0.2995]], "relaxed_in": "r²SCAN", "starting_structure": "a calculated one from the Alexandria database"}, "ground_state": {"method": "r²SCAN", "program": "dft", "energy_above_hull_meV_per_atom": 69, "magnetic_order": "none"}, "notes_on_the_results": {"notes": ["The free electrons' plasma energy is 2.60 eV (2.9 across c and 2.0 along c). The plasmon is given for light polarised across c, where the crystal conducts best. That polarisation's ε₁ first rises through zero at 0.51 eV, but with an ε₂ of 32 that is too damped to count as a plasmon. The lowest zero that is sharp, or has little loss, is the plasmon at 11.74 eV.", "Up to 8 eV, the mean ε₂ of the transitions between bands has local peaks of 47 at 1.3 eV and 6.4 at 6.2 eV. For light polarised across c, the ε₂ of the transitions between bands is already over 1 at 0.3 eV, the lowest energy that is looked at, so no onset is given. A clear window, in which it stays under 1 just above the plasmon, is looked for only where the plasmon lies under 5 eV.", "Between 0.5 and 5 eV, a small sphere of it in water absorbs with its most prominent peak at 4.40 eV, where its cross-section for each volume is 102 μm² per μm³ and ε is −3.2 + 4.5i for the polarisation that absorbs most. The sphere's plasmon needs ε₁ near −3.5 and a small ε₂.", "From 5.07 eV to 5.42 eV, ε₁ is negative for one polarisation and positive for another, and that is the widest of several such stretches. But to count as hyperbolic it has to be larger in size than ε₂ in both, and no such range is 0.05 eV wide. Within that stretch it comes nearest at 5.19 eV, where ε is −0.56 + 4.5i across c and 0.58 + 4.9i along c."]}, "run_times": {"this_property": ["r²SCAN single point with independent-particle optics (10 atoms, 256 k-points, 128-point k-mesh for the optics, 181 bands, k·p interpolation between the k-points): 2.4 min on 4 vCPUs (AMD EPYC)."]}}